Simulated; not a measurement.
{"formula": "C3H3Cu3I3N3", "space_group": "Pnma", "property": "orbital make-up of the electronic states", "method": {"name": "r²SCAN+rVV10, with Löwdin's projections of the states", "program": "our DFT code", "known_error": "In our tests on 61 crystals, our DFT code and VASP agreed within 0.05 eV on a centre and 1 point on a share nine times in ten, but another choice of orbitals often changes a share by 10 to 60% of itself, and typically moves a centre by 0.1 eV, or by 0.3 for an early metal's d and 0.7 for a metal's p."}, "notes": ["Our DFT code projects the states on free atoms' orbitals, made orthogonal by Löwdin's method, and our own script averages over energy, so counts and shares are approximate.", "A shell's centre is the mean energy of the middle 80% of its filled states, over all its element's atoms, and its marks are the means around their 10% and 90% points. Its count includes its share of the bonds, so a formally empty shell has one too.", "Energies are from the valence-band top, and states are counted down to −12 eV. A shell may have gaps between its marks, so its centre is a mean and needn't be a level. Weight in a distant band can pull a mark far out, and the centre too.", "The shares of the highest filled and the lowest empty state are means over any states that are degenerate with them. Those within 0.3 eV can differ, since a flatter band nearby can outweigh that state.", "The rest of the states lies in shells that aren't named, such as most elements' outer s, or in no orbital, as between the atoms. Most metals' empty p shells aren't projected on, so their neighbours' counts and shares take in part of that weight.", "These states are calculated without spin–orbit coupling, which would split I 5p.", "The remaining notes are on the crystal's structure and ground state.", "r²SCAN binds monovalent Cu in halides too weakly against divalent Cu and the metal, by 0.3 to 0.5 eV for each Cu atom in our tests against measurement. So it makes the real CuCl, CuBr and CuI unstable, and halides with less Cu too stable.", "r²SCAN+rVV10 puts Cu's and Ag's filled d levels too high, so such a compound's gap is typically 0.6 to 1.1 eV too narrow, and can close."], "caution": "Some of these results are doubtful; see the notes after them.", "structure": {"cell": {"a": 6.832, "b": 9.736, "c": 15.556}, "sites": [["Cu", "4c", 0.0295, 0.25, 0.0913], ["Cu", "8d", 0.0251, 0.0453, 0.3289], ["C", "4c", 0.4317, 0.25, 0.8506], ["C", "8d", 0.2443, 0.1337, 0.9459], ["N", "4c", 0.1784, 0.25, 0.9811], ["N", "8d", 0.1288, 0.629, 0.3808], ["H", "4c", 0.0368, 0.25, 0.7017], ["H", "8d", 0.1952, 0.037, 0.9729], ["I", "4c", 0.1542, 0.25, 0.4173], ["I", "8d", 0.1462, 0.0278, 0.1705]], "relaxed_in": "r²SCAN+rVV10", "starting_structure": "a measured one from the Crystallography Open Database"}, "values": {"filled_shells": {"Cu 3d": {"electrons_per_atom": 9.8, "centre_eV": -1.37, "lower_mark_eV": -3.2, "upper_mark_eV": -0.5}, "C 2p": {"electrons_per_atom": 2.2, "centre_eV": -7.93, "lower_mark_eV": -11.0, "upper_mark_eV": -4.4}, "N 2p": {"electrons_per_atom": 3.3, "centre_eV": -6.65, "lower_mark_eV": -10.5, "upper_mark_eV": -3.9}, "H 1s": {"electrons_per_atom": 0.6, "centre_eV": -8.11, "lower_mark_eV": -10.9, "upper_mark_eV": -5.2}, "I 5p": {"electrons_per_atom": 5.5, "centre_eV": -3.18, "lower_mark_eV": -4.6, "upper_mark_eV": -0.7}}, "shares_within_0.3_eV_of_the_valence_band_top_percent": {"Cu 3d": 63, "I 5p": 28, "N 2p": 5, "C 2p": 1, "the rest": 3}, "shares_within_0.3_eV_of_the_conduction_band_bottom_percent": {"C 2p": 56, "N 2p": 33, "Cu 3d": 5, "I 5p": 2, "the rest": 4}, "shares_of_the_highest_filled_state_percent": {"Cu 3d": 59, "I 5p": 33, "N 2p": 5, "the rest": 2}, "shares_of_the_lowest_empty_state_percent": {"C 2p": 56, "N 2p": 32, "Cu 3d": 4, "I 5p": 1, "the rest": 6}}, "ground_state": {"method": "r²SCAN+rVV10", "program": "our DFT code", "energy_above_hull_meV_per_atom": 157, "magnetic_order": "none"}, "notes_on_the_results": {"notes": ["What a shell has below the lowest energy that is counted, as in the 2s bands of N, O and F, is left out, so its count can be short. That limit may run through a band here, so the marks and centres of C 2p, N 2p and H 1s may depend on it."]}, "run_times": {"this_property": ["Our DFT code, r²SCAN+rVV10 single point with density of states (60 atoms, 45 k-points, 192-point k-mesh for the density of states): 7.5 min on 16 vCPUs (Intel Xeon)."]}}